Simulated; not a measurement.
{"formula": "Co2O3", "space_group": "R-3", "property": "Bader charges", "method": {"name": "r²SCAN+U (U = 2.3 eV on Co), with Bader's analysis of the density", "program": "our DFT code", "known_error": "In our tests on over 100 crystals, our DFT code's and VASP's mean charges of an element differed by 0.01 e in the median, and by about 0.3 e at most, in perchlorates, where our DFT code's match a calculation with all the electrons."}, "notes": ["Sites are numbered by element in the order of the structure's list, and are given only where an element's atoms differ by 0.05 e or more.", "A Bader charge is not an oxidation state: in a salt it's usually smaller, and in an alloy it also counts how the atoms share the space.", "Our own script averages the atoms' charges, and gives any maximum of the density on a bond between two like atoms of a non-metal or metalloid to those atoms.", "The remaining notes are on the crystal's structure and ground state.", "In a compound of low-spin Fe, Co or Ni without moments, the gap in r²SCAN+U can be too wide as well as too narrow."], "caution": "The crystal's structure or ground state is in some doubt; see the notes after the results.", "structure": {"cell": {"a": 4.818, "c": 13.514}, "sites": [["Co", "3a", 0, 0, 0], ["Co", "3b", 0, 0, 0.5], ["Co", "6c", 0, 0, 0.1816], ["O", "18f", 0.0226, 0.371, 0.7597]], "relaxed_in": "r²SCAN+U (U = 2.3 eV on Co)", "starting_structure": "a calculated one from the Open Quantum Materials Database"}, "values": {"mean_charges_e": {"Co": 1.51, "O": -1.01}, "charges_of_unlike_sites_e": {"Co1": 1.54, "Co2": 1.54, "Co3": 1.48}, "mean_basin_volumes_Å3": {"Co": 7.3, "O": 10.2}}, "ground_state": {"method": "r²SCAN+U", "program": "our DFT code", "energy_above_hull_meV_per_atom": 114, "magnetic_order": "none"}, "notes_on_the_results": {"notes": ["The remaining notes are on the crystal's structure and ground state.", "Another structure of this formula, one built by analogy with a form of Fe₂O₃, in space group R-3c, lies 70 meV per atom below the crystal."]}, "run_times": {"this_property": ["Our DFT code, r²SCAN+U single point with Bader charges (10 atoms, 432 k-points): 32 s on 4 vCPUs (Intel Xeon)."]}}